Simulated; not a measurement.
{"formula": "TiO2", "space_group": "Pnma", "property": "band gap", "method": {"name": "HSE06, without phonons or spin–orbit coupling, but for the values that name the coupling", "program": "dft"}, "notes": ["HSE06's band edges were sought on its k-mesh, at points where the ground state's bands lie at or near their edges, and where its own levels pointed to a narrower gap. So a place that symmetry doesn't fix is usually taken from those bands, and is only rough.", "Coordinates of k are in the reciprocal axes of the conventional cell.", "The remaining notes are on the crystal's structure and ground state.", "A crystal with this formula and space group has been made, but this one began from another, predicted structure, and needn't have the same arrangement of atoms."], "caution": "The crystal's structure or ground state is in some doubt; see the notes after the results.", "values": {"band_gap_eV": 4.77, "gap_type": "indirect", "valence_top_at": "near k = (0, 0.33, 0)", "conduction_bottom_at": "Γ", "least_direct_gap_eV": 4.96, "least_direct_gap_at": "Γ", "band_gap_with_spin_orbit_eV": 4.77}, "measured": ["Measured on TiO2 (anatase, I41/amd): band gap 3.2 eV (bulk value).", "Measured on TiO2 (phase not stated): band gap 3.03 eV (300 K).", "Measured on TiO2 (phase not stated): band gap 3.03 eV (0 K, direct).", "Measured on TiO2 (anatase, I41/amd): smallest direct gap 3.5 eV."], "structure": {"cell": {"a": 5.843, "b": 3.721, "c": 9.038}, "sites": [["Ti", "4c", 0.008, 0.25, 0.1356], ["O", "4c", 0.2775, 0.25, 0.2247], ["O", "4c", 0.5355, 0.25, 0.5831]], "relaxed_in": "r²SCAN", "starting_structure": "a calculated one from the Materials Project"}, "ground_state": {"method": "r²SCAN", "program": "dft", "energy_above_hull_meV_per_atom": 67, "band_gap_eV": 3.56, "magnetic_order": "none"}, "notes_on_the_results": {"notes": ["Spin–orbit coupling doesn't change the gap in r²SCAN on this structure, and so is taken not to change HSE06's.", "The remaining notes are on the crystal's structure and ground state.", "The crystal's relaxation moved far from the starting structure.", "The crystal lies 67 meV per atom above another structure of this formula, a measured one (COD 7206075) in space group I4_1/amd."], "on_the_method": {"known_error": "In our tests on 35 oxides of early transition metals to which it gave over 4 eV, HSE06's gap was always wider than the measured one, mostly an edge of absorption, by 1.0 eV on average."}}, "run_times": {"this_property": ["HSE06 single point with band energies (12 atoms, 30 k-points, bands at 10 k-points): 13 s on 16 vCPUs (Intel Xeon).", "r²SCAN+SOC single point with band energies (12 atoms, 48 k-points, with a search for the band edges over many further k-points): 10 s on 16 vCPUs (Intel Xeon).", "Together these used 6.1 vCPU-minutes.", "Of these, the runs added for a study of the band edges with spin–orbit coupling (methods run: r²SCAN+SOC) used 2.7 vCPU-minutes.", "A calculation may also rest on runs that weren't added for it."]}}